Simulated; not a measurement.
{"formula": "Pb3(AsO4)2", "space_group": "R-3m", "property": "refractive index and optical absorption", "method": {"name": "r²SCAN by independent particles, moved to HSE06's gap, without excitons, local fields, phonons or spin–orbit coupling", "program": "dft", "known_error": "In our tests on 54 crystals with direct gaps over 1.2 eV, it missed the refractive index measured below the gap by 3% on average, while Abbe numbers were about a quarter too high, and absorption near the edge was often only half the measured."}, "notes": ["If p, d or f levels of Pb form a band edge, spin–orbit coupling mixes them, which can brighten a weak or forbidden transition, though not one that parity forbids, and can shrink the spread between polarisations.", "The onsets share the error of HSE06's gap. In our tests on 56 compounds of Tl, Pb or Bi, HSE06 without spin–orbit coupling missed the measured gap by 0.5 eV on average, and was usually too wide.", "Coordinates of k are in the reciprocal axes of the conventional cell.", "The remaining notes are on the crystal's structure and ground state.", "The gap in r²SCAN is typically 20 to 30% too narrow, by our tests.", "With spin–orbit coupling a gap in r²SCAN is usually too narrow, so it needn't be nearer the real one than the gap without."], "caution": "Some of these results are doubtful; see the notes after them.", "values": {"refractive_index_at_long_wavelengths": 2.13, "electronic_permittivity": 4.56, "refractive_index_at_589_nm": 2.2, "refractive_index_at_589_nm_by_polarisation": {"across c": 2.18, "along c": 2.23}, "birefringence_at_long_wavelengths": 0.041, "birefringence_at_589_nm": 0.044, "abbe_number": 25, "onset_of_direct_absorption_at_1_per_μm_eV": 4.41, "onset_above_band_gap_eV": 0.14, "onset_of_direct_absorption_at_10_per_μm_eV": 5.04, "direct_absorption_at_589_nm_per_μm": 0, "efficiency_of_an_ideal_solar_cell_0.5_μm_thick_by_direct_absorption_percent": 0.0}, "measured": ["Measured on Pb3(AsO4)2 (P21/c): refractive index 2.14 (at 589 nm)."], "structure": {"cell": {"a": 5.658, "c": 20.4}, "sites": [["Pb", "3a", 0, 0, 0], ["Pb", "6c", 0, 0, 0.2069], ["As", "6c", 0, 0, 0.4044], ["O", "6c", 0, 0, 0.3219], ["O", "18h", 0.1703, 0.8297, 0.0989]], "relaxed_in": "r²SCAN", "starting_structure": "a calculated one from the Materials Cloud three-dimensional crystals database, as copied in the data set Massive Atomic Diversity"}, "ground_state": {"method": "r²SCAN", "program": "dft", "energy_above_hull_meV_per_atom": 22, "magnetic_order": "none"}, "notes_on_the_results": {"notes": ["Every transition is moved up by 0.76 eV, which makes the least direct gap 4.40 eV, as in HSE06. The band gap in HSE06 is 4.27 eV, and without phonons nothing is absorbed between the two.", "The transition across r²SCAN's least direct gap, at a point near k = (0, 0.5, 0.6), is weak: its Kane energy 2|p|²/m is 0.38 eV, as a mean over polarisations (0.06 across c and 1.0 along c). The first transition at that point whose mean Kane energy is 1 eV or more lies 0.65 eV higher.", "Some polarisation reaches 1 per μm at 4.40 eV, and at 4.54 eV all of them do, a spread of 0.13 eV. By axis, it is first reached at 4.54 eV across c and 4.40 eV along c.", "Up to 11 eV, the mean ε₂, smoothed by 0.1 eV, has peaks of 5.9 at 6.0 eV, 7.6 at 6.9 eV and 5.8 at 8.2 eV.", "Spin–orbit coupling, which is left out, narrows the least direct gap by 0.38 eV, and may move the onsets by as much.", "The remaining notes are on the crystal's structure and ground state.", "The crystal lies 22 meV per atom above another structure of this formula, a measured one (COD 8103732) in space group P2_1/c."]}, "run_times": {"this_property": ["HSE06 single point with band energies (13 atoms, 36 k-points, bands at 5 k-points): 17 s on 16 vCPUs (AMD EPYC).", "r²SCAN single point with independent-particle optics (13 atoms, 108 k-points, 101 bands, k·p interpolation between the k-points): 38 s on 4 vCPUs (AMD EPYC).", "r²SCAN single point with independent-particle optics (13 atoms, 108 k-points, 1 k-point for the optics, 24 empty bands): 12 s on 4 vCPUs (AMD EPYC).", "Together these used 7.9 vCPU-minutes."]}}